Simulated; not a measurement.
{"formula": "C12H11BrN2O", "space_group": "P-1", "property": "band gap", "method": {"name": "HSE06, without phonons or spin–orbit coupling, but for the values that name the coupling", "program": "dft", "known_error": "In our tests on crystals of molecules or rare-gas atoms, HSE06's gap was 2 to 4.6 eV narrower than our G₀W₀'s and 3.8 narrower than one measured band gap, though 0.3 above one edge of absorption."}, "notes": ["Coordinates of k are in the reciprocal axes of the conventional cell."], "values": {"band_gap_eV": 4.03, "gap_type": "indirect", "valence_top_at": "zone-boundary point k = (0.5, 0, 0)", "conduction_bottom_at": "zone-boundary point k = (−0.5, 0.5, 0.5)", "least_direct_gap_eV": 4.09, "least_direct_gap_at": "zone-boundary point k = (0.5, 0, −0.5)", "band_gap_with_spin_orbit_eV": 4.03}, "structure": {"cell": {"a": 7.043, "b": 7.16, "c": 11.742, "alpha": 96.66, "beta": 108.75, "gamma": 101.04}, "sites": [["C", "2i", 0.0022, 0.4786, 0.2527], ["C", "2i", 0.0344, 0.1501, 0.2053], ["C", "2i", 0.0555, 0.6981, 0.8271], ["C", "2i", 0.14, 0.7379, 0.0478], ["C", "2i", 0.1478, 0.4973, 0.3682], ["C", "2i", 0.1844, 0.1756, 0.3204], ["C", "2i", 0.2412, 0.3493, 0.4034], ["C", "2i", 0.3696, 0.1702, 0.6942], ["C", "2i", 0.4109, 0.7327, 0.9619], ["C", "2i", 0.4791, 0.7867, 0.1775], ["C", "2i", 0.4762, 0.7188, 0.8533], ["C", "2i", 0.4507, 0.2399, 0.9211], ["H", "2i", 0.0095, 0.9852, 0.8594], ["H", "2i", 0.0607, 0.4014, 0.7767], ["H", "2i", 0.2568, 0.0583, 0.3449], ["H", "2i", 0.2375, 0.0511, 0.6824], ["H", "2i", 0.3562, 0.369, 0.4937], ["H", "2i", 0.2903, 0.2345, 0.9077], ["H", "2i", 0.3051, 0.295, 0.6733], ["H", "2i", 0.4078, 0.576, 0.7943], ["H", "2i", 0.3564, 0.2561, 0.1164], ["H", "2i", 0.4248, 0.8233, 0.797], ["H", "2i", 0.4446, 0.136, 0.6293], ["O", "2i", 0.0463, 0.284, 0.9727], ["N", "2i", 0.209, 0.7239, 0.9467], ["N", "2i", 0.2837, 0.7784, 0.1628], ["Br", "2i", 0.2188, 0.7329, 0.4826]], "relaxed_in": "r²SCAN+rVV10", "starting_structure": "a measured one from the Crystallography Open Database"}, "ground_state": {"method": "r²SCAN+rVV10", "program": "dft", "energy_above_hull_meV_per_atom": 235, "band_gap_eV": 3.25, "magnetic_order": "none"}, "notes_on_the_results": {"notes": ["Spin–orbit coupling doesn't change the gap in r²SCAN on this structure, and so is taken not to change HSE06's.", "The remaining notes are on the crystal's structure and ground state.", "Its volume ends 8% smaller than in the measured structure from which it began. The calculation leaves out thermal and zero-point expansion."]}, "run_times": {"this_property": ["HSE06 single point with band energies (54 atoms, 12 k-points, bands at 5 k-points): 47 s on 16 vCPUs (Intel Xeon).", "r²SCAN single point, 2 runs (54 atoms): 9 s (24 k-points) and 19 s (84 k-points) on 16 vCPUs (Intel Xeon).", "r²SCAN single point with band energies, 3 runs (54 atoms, 24 k-points): from 12 s (bands at 30 k-points) to 25 s (bands at 111 k-points) on 16 vCPUs (Intel Xeon), summing to 58 s.", "r²SCAN+SOC single point with band energies (54 atoms, 24 k-points, with a search for the band edges over many further k-points): 30 s on 16 vCPUs (Intel Xeon).", "Together these used 43 vCPU-minutes.", "Of these, the runs added for a study of the band edges with spin–orbit coupling (methods run: r²SCAN, r²SCAN+SOC) used 31 vCPU-minutes.", "A calculation may also rest on runs that weren't added for it."]}}